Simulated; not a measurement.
{"formula": "BaSrHfZrO6", "space_group": "P2_1", "property": "orbital make-up of the electronic states", "method": {"name": "r²SCAN, with Löwdin's projections of the states", "program": "our DFT code", "known_error": "In our tests on 61 crystals, our DFT code and VASP agreed within 0.05 eV on a centre and 1 point on a share nine times in ten, but another choice of orbitals often changes a share by 10 to 60% of itself, and typically moves a centre by 0.1 eV, or by 0.3 for an early metal's d and 0.7 for a metal's p."}, "notes": ["Our DFT code projects the states on free atoms' orbitals, made orthogonal by Löwdin's method, and our own script averages over energy, so counts and shares are approximate.", "A shell's centre is the mean energy of the middle 80% of its filled states, over all its element's atoms, and its marks are the means around their 10% and 90% points. Its count includes its share of the bonds, so a formally empty shell has one too.", "What a shell has below the lowest energy that is counted, as in the 2s bands of N, O and F, is left out, so its count can be short.", "Energies are from the valence-band top, and states are counted down to −12 eV, or −17 for Ba 5p. A shell may have gaps between its marks, so its centre is a mean and needn't be a level. Weight in a distant band can pull a mark far out, and the centre too.", "The shares of the highest filled and the lowest empty state are means over any states that are degenerate with them. Those within 0.3 eV can differ, since a flatter band nearby can outweigh that state.", "The rest of the states lies in shells that aren't named, such as most elements' outer s, or in no orbital, as between the atoms. Most metals' empty p shells aren't projected on, so their neighbours' counts and shares take in part of that weight.", "The empty d shells of Ba and Sr are projected on for the shares, and not for the counts.", "The d shells of Ba and Sr are wide enough to take in part of the neighbours' states, so their weight in the filled states can be too high.", "These states are calculated without spin–orbit coupling, which would split Ba 5p and Hf 5d.", "The remaining notes are on the crystal's structure and ground state.", "The gap in r²SCAN is typically 20 to 30% too narrow, by our tests."], "values": {"filled_shells": {"Ba 5p": {"electrons_per_atom": 5.9, "centre_eV": -10.35, "lower_mark_eV": -10.5, "upper_mark_eV": -9.1}, "Hf 5d": {"electrons_per_atom": 1.8, "centre_eV": -2.68, "lower_mark_eV": -3.6, "upper_mark_eV": -1.5}, "Zr 4d": {"electrons_per_atom": 1.8, "centre_eV": -2.7, "lower_mark_eV": -3.7, "upper_mark_eV": -1.4}, "O 2p": {"electrons_per_atom": 5.1, "centre_eV": -1.65, "lower_mark_eV": -3.3, "upper_mark_eV": -0.4}}, "shares_within_0.3_eV_of_the_valence_band_top_percent": {"O 2p": 95, "Ba 5d": 1, "Sr 4d": 1, "the rest": 2}, "shares_within_0.3_eV_of_the_conduction_band_bottom_percent": {"Zr 4d": 51, "Hf 5d": 34, "Ba 5d": 6, "Sr 4d": 4, "O 2p": 3, "the rest": 1}, "shares_of_the_highest_filled_state_percent": {"O 2p": 96, "Ba 5d": 1, "Sr 4d": 1, "the rest": 2}, "shares_of_the_lowest_empty_state_percent": {"Zr 4d": 50, "Hf 5d": 35, "Ba 5d": 7, "Sr 4d": 6, "O 2p": 2, "the rest": 1}}, "structure": {"cell": {"a": 5.881, "b": 5.869, "c": 8.274, "beta": 90.02}, "sites": [["Ba", "2a", 0.2453, 0, 0.0001], ["Sr", "2a", 0.2508, 0.9831, 0.4999], ["Hf", "2a", 0.2495, 0.4947, 0.2545], ["Zr", "2a", 0.2494, 0.4946, 0.7454], ["O", "2a", 0.0105, 0.7582, 0.7702], ["O", "2a", 0.0123, 0.7567, 0.2298], ["O", "2a", 0.186, 0.504, 0.4993], ["O", "2a", 0.293, 0.4949, 0.0012], ["O", "2a", 0.4876, 0.2353, 0.286], ["O", "2a", 0.4898, 0.2335, 0.714]], "relaxed_in": "r²SCAN", "starting_structure": "a calculated one from the Materials Project"}, "ground_state": {"method": "r²SCAN", "program": "our DFT code", "energy_above_hull_meV_per_atom": 12, "magnetic_order": "none"}, "notes_on_the_results": {"notes": ["The highest energy at which Ba 5p holds most of the states is −10.17 eV, and the next band begins 0.55 eV above that.", "The remaining notes are on the crystal's structure and ground state.", "An estimate puts this formula's other structure higher. It rests on a stored DFT result in our DFT code's r²SCAN+rVV10, shifted by a fit to the scale of our DFT code's r²SCAN. Only the shift depends on a structure that a learned potential relaxed."]}, "run_times": {"this_property": ["Our DFT code, r²SCAN single point with density of states, 2 runs (20 atoms, 75 k-points, 700-point k-mesh for the density of states): 92 s to 1.8 min each on 16 vCPUs (AMD EPYC).", "Of these, the runs added for the analysis of the shells (methods run: r²SCAN) used 28 vCPU-minutes.", "Of these, the runs added for the analysis of the band edges (methods run: r²SCAN) used 25 vCPU-minutes.", "A calculation may also rest on runs that weren't added for it."]}}